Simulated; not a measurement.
{"formula": "Ca2NiCoSi4O12", "space_group": "C2", "property": "electric field gradients and quadrupole couplings", "method": {"name": "r²SCAN+U (U = 2.4 eV on Ni and 2.3 eV on Co)", "program": "our DFT code", "known_error": "In our tests on 74 crystals, none a known magnet or with a U, 83 quadrupole couplings lay typically 10% from the measured ones, but small ones can be far off, and in four salts with nearly degenerate d orbitals Fe's Mössbauer splittings were mostly 1.6 to 3 times too large."}, "notes": ["The gradients are for atoms at rest. Vzz is the tensor's principal value of largest size. A coupling is the size of eQVzz/h, for the isotope's tabulated quadrupole moment Q (Stone, IAEA, INDC(NDS)-0833, 2021). A site's number counts its element's sites in the structure's order.", "The gradient at Ni is less sure than the known error says. In our repeats of gradients over 0.3 × 10²¹ V/m² that passed our other checks, our DFT code's and VASP's sizes differed by over a quarter at 17 of 48 sites of Ni and 12 of 44 of Ir, against 4% of all others.", "The gradients are those of the magnetic state, whose order, uneven filling of the orbitals or slight distortion can give a site a gradient or an asymmetry that the structure's symmetry forbids. Where it makes a site's atoms differ, the largest is given. An NQR line leaves out the hyperfine field of that order, which would split it.", "The remaining notes are on the crystal's structure and ground state.", "In our tests on oxides, the gap in r²SCAN with a U missed measured ones by 0.5 eV on average, and was about as often too wide as too narrow.", "r²SCAN+U can choose the wrong magnetic order, or give one to a crystal that really has none."], "caution": "The crystal's structure or ground state is in some doubt; see the notes after the results.", "values": {"sites": {"Ca1": {"Vzz_1e21_V_per_m2": 4.04, "asymmetry": 0.77, "isotope": "43Ca", "quadrupole_coupling_size_MHz": 3.98, "highest_NQR_line_MHz": 0.8}, "Ca2": {"Vzz_1e21_V_per_m2": 4.04, "asymmetry": 0.8, "isotope": "43Ca", "quadrupole_coupling_size_MHz": 3.98, "highest_NQR_line_MHz": 0.795}, "Ni": {"Vzz_1e21_V_per_m2": -0.96, "asymmetry": 0.16, "isotope": "61Ni", "quadrupole_coupling_size_MHz": 3.78, "highest_NQR_line_MHz": 1.9}, "Co": {"Vzz_1e21_V_per_m2": 10.1, "asymmetry": 0.46, "Vzz_axis": "at 54° to its shortest bond (to O)", "isotope": "59Co", "quadrupole_coupling_size_MHz": 102, "highest_NQR_line_MHz": 21.5}, "Si1": {"Vzz_1e21_V_per_m2": -4.46, "asymmetry": 0.52}, "Si2": {"Vzz_1e21_V_per_m2": -4.57, "asymmetry": 0.49}, "O1": {"Vzz_1e21_V_per_m2": 5.09, "asymmetry": 0.5, "isotope": "17O", "quadrupole_coupling_size_MHz": 3.15, "highest_NQR_line_MHz": 0.904}, "O2": {"Vzz_1e21_V_per_m2": 4.9, "asymmetry": 0.57, "isotope": "17O", "quadrupole_coupling_size_MHz": 3.03, "highest_NQR_line_MHz": 0.862}, "O3": {"Vzz_1e21_V_per_m2": 6.05, "asymmetry": 0.1, "isotope": "17O", "quadrupole_coupling_size_MHz": 3.74, "highest_NQR_line_MHz": 1.12}, "O4": {"Vzz_1e21_V_per_m2": 5.69, "asymmetry": 0.16, "isotope": "17O", "quadrupole_coupling_size_MHz": 3.52, "highest_NQR_line_MHz": 1.05}, "O5": {"Vzz_1e21_V_per_m2": 7.79, "asymmetry": 0.24, "isotope": "17O", "quadrupole_coupling_size_MHz": 4.82, "highest_NQR_line_MHz": 1.43}, "O6": {"Vzz_1e21_V_per_m2": 7.87, "asymmetry": 0.23, "isotope": "17O", "quadrupole_coupling_size_MHz": 4.87, "highest_NQR_line_MHz": 1.45}}}, "structure": {"cell": {"a": 9.801, "b": 8.915, "c": 5.249, "beta": 105.81}, "sites": [["Ca", "2a", 0, 0, 0], ["Ca", "2b", 0, 0.4039, 0.5], ["Ni", "2a", 0, 0.6106, 0], ["Co", "2b", 0, 0.7936, 0.5], ["Si", "4c", 0.2131, 0.1092, 0.521], ["Si", "4c", 0.2124, 0.295, 0.0194], ["O", "4c", 0.1167, 0.6134, 0.3915], ["O", "4c", 0.1174, 0.7893, 0.8982], ["O", "4c", 0.1386, 0.4524, 0.9284], ["O", "4c", 0.1398, 0.952, 0.4283], ["O", "4c", 0.1482, 0.1832, 0.755], ["O", "4c", 0.1498, 0.2208, 0.2561]], "relaxed_in": "r²SCAN+U (U = 2.4 eV on Ni and 2.3 eV on Co)", "starting_structure": "a calculated one from the Materials Project"}, "ground_state": {"method": "r²SCAN+U", "program": "our DFT code", "energy_above_hull_meV_per_atom": 0, "magnetic_order": "antiferromagnetic"}, "notes_on_the_results": {"notes": ["By Löwdin's projections, Co's d orbitals hold 7.22 electrons, and dxy + dx²−y² − (dxz + dyz)/2 − dz² is +0.39, with z along the axis of Vzz. These counts move charge from anions to cations, so they compare only between sites with like neighbours, and to about 0.03 electron. A positive imbalance makes Vzz more positive, but uneven p orbitals, which aren't counted, often outweigh it.", "The remaining notes are on the crystal's structure and ground state.", "The electrons with a U may settle in several states, and this is the lowest that a search found in this cell."]}, "run_times": {"this_property": ["Our DFT code, r²SCAN+U single point with electric field gradients (40 atoms, 96 k-points, spin-polarised): 1.8 min on 16 vCPUs (AMD EPYC).", "Our DFT code, r²SCAN+U single point (40 atoms, 96 k-points, spin-polarised): 2.7 min on 16 vCPUs (AMD EPYC).", "Together these used 72 vCPU-minutes."]}}